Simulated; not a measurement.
{"formula": "Y6PuO12", "space_group": "R-3", "property": "magnetic ground state among collinear orders", "method": {"name": "r²SCAN+U (U = 1 eV on Pu)", "program": "dft", "known_error": "Our tests don't give its error for the magnetic order of a compound of Np or Pu, and it can choose the wrong order, or give one to a crystal that really has none."}, "notes": ["The moments are spins alone, and a site's is that within a sphere whose radius is about 0.4 of its atom's shortest bond.", "A label such as O2 counts that element's sites, in the structure's order.", "The values with spin–orbit coupling rest on a further run, with no atom moved and the spins started along c. All the others leave it out. A small change in an actinide's spin doesn't show that the coupling matters little.", "The moments on plutonium are the spins alone, without the orbital moment, which opposes the spin and is usually as large or larger. The real moments on plutonium, and their order, may be quite different, or they may vanish."], "caution": "Some of these results are doubtful; see the notes after them.", "structure": {"cell": {"a": 9.904, "c": 9.386}, "sites": [["Y", "18f", 0.0389, 0.252, 0.6419], ["Pu", "3a", 0, 0, 0], ["O", "18f", 0.0308, 0.2216, 0.3988], ["O", "18f", 0.0386, 0.196, 0.8875]], "relaxed_in": "r²SCAN+U (U = 1 eV on Pu)", "starting_structure": "a calculated one from the Alexandria database"}, "values": {"magnetic_order": "antiferromagnetic", "kind_of_order_is_decided_in_this_method": false, "net_moment_μB_per_formula_unit": 0.0, "site_moments_μB": {"Pu": [2.14, -2.14], "O2": [0.08, -0.08]}, "with_spin_orbit": {"sizes_of_spin_moments_μB": {"Pu": 1.95}}, "without_it_on_the_same_k_points": {"sizes_of_spin_moments_μB": {"Pu": 2.14}}, "list_of_orders": [{"order": "the ground state's order (spins opposed in none of the Pu–Pu pairs at 6.50 Å, all at 6.52 Å and all at 6.54 Å)", "energy_meV_per_magnetic_atom": -0.4}, {"order": "spins opposed in none of the Pu–Pu pairs at 6.50 Å, all at 6.52 Å and none at 6.54 Å", "energy_meV_per_magnetic_atom": -0.3}, {"order": "spins opposed in all of the Pu–Pu pairs at 6.50 Å, all at 6.52 Å and all at 6.54 Å", "energy_meV_per_magnetic_atom": -0.3}, {"order": "spins opposed in all of the Pu–Pu pairs at 6.50 Å, all at 6.52 Å and none at 6.54 Å", "energy_meV_per_magnetic_atom": -0.2}, {"order": "parallel spins", "energy_meV_per_magnetic_atom": 0}]}, "ground_state": {"method": "r²SCAN+U", "program": "dft", "energy_above_hull_meV_per_atom": 0}, "notes_on_the_results": {"notes": ["By their coarse meshes of k-points, the list's energies can be several meV off.", "The lowest orders that were compared lie within 1 meV per magnetic atom of each other, so in this method the crystal would order only below about 10 K, if at all, unless other pairs of spins couple more strongly.", "The magnetic order is undecided, since the lowest states are too close to rank with confidence. One of them has a net moment of 2.0 μB per formula unit, and the values are for another. Spins are opposed in 2/3 of the Pu–Pu pairs at 6.52 Å and in 2/3 at 8.48 Å. The spins form alternating (110) layers, 5.0 Å apart. With its spins parallel, the net moment is 2.00 μB per formula unit, which counts the spin outside the spheres too.", "This is the lowest state found from nine collinear starts. The list's distances and energies, per Pu, are from rougher runs with fewer k-points, on the structure relaxed from parallel spins. With the full k-points, and relaxed only where that promised a gain, this state lies 0.3 meV per Pu below parallel spins. Relaxing this order promised next to no gain, so its structure is the one to which the parallel start relaxed. The gap depends on the order: in r²SCAN+U and on the same k-points, another state, with a net moment of 2.0 μB per formula unit, has a gap that is 0.07 eV narrower. The list leaves out further states, from −0.1 up.", "An order of the f orbitals strains the crystal by up to 0.3% and shifts atoms by up to 0.02 Å, which is averaged out in the structure that is given. Before that averaging, Pu has 6 O (2 at 2.06, 2 at 2.07 and 2 at 2.08 Å).", "The electrons with a U may settle in several states, and this is the lowest that a search found in this cell. The orbitals with a U have less symmetry than the starting structure, and the atoms were free to follow. A run that starts from free atoms' orbitals, with high parallel spins, ends instead in a metal. That lies 21 meV per atom above the lowest state that a search of the orbitals finds, with both on a starting guess that a learned potential had relaxed and DFT hadn't."]}}